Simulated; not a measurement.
{"formula": "RuSi", "space_group": "P2_13", "property": "a dopant's or impurity's charge states, levels and formation energy", "of": {"defect": "Sn on Si's site"}, "series": ["Guests on Si's site in RuSi (P2_13)", "Sn on Si's site in different crystals"], "results": {"r²SCAN": {"method": {"name": "r²SCAN supercell at one k-point, searched from several starting structures in PBEsol, corrected for its size, and set against HSE06's band edges, with the energies of the states that are stable or nearly so from a larger supercell of 160 atoms at four k-points", "program": "VASP 6.6.1 for the supercells and the alignment of the band edges, and our DFT code for the host's permittivities, gap in HSE06 and competing phases, with our own scripts for the search, the relaxations and the size correction", "known_error": "As it's run here, against 16 measured levels of s and p elements on a site (12 in Si or Ge), this method was 0.09 eV off on average, or 7% of the gap (34% at worst), where guessing mid-gap is 31% off. That passed our mark. It gave no value for 2 more. For impurities of all sorts it missed our pass mark in Ge, since it lacked over a fifth of the levels and it often mistook the change from one guest to another: 29 levels were 24% of the gap off on average, and mostly too high. The tests of the method as it's run here weren't blind: the calculation, and our rules for which values count, were refined after results on those cases had been seen, though nothing was fitted to them. Formation energies were checked only for 8 interstitial 3d metals in Si, and were 0.43 eV (16%) from measured ones on average, and mostly too low.", "formation_energies": "They are VASP's, all lowered by 0.05 eV, which is our DFT code's difference from it on single points at a charge of 0, each with its own elements. That is because VASP's PAW files here are lighter."}, "values": {"host_band_gap_in_HSE06_eV": 0.74, "stable_charges": [0], "further_charges_may_be_stable": true, "transition_levels": [], "formation_energy_with_fermi_level_at_valence_band_top_eV": {"0": 1.07, "-2": 2.59}, "formation_energy_with_fermi_level_in_mid_gap_eV": 1.07, "growth_for_these_energies": {"favours_the_defect": "most", "chemical_potentials_from_elements_at_0_K_eV": {"Sn": -0.25, "Si": -1.32}, "in_equilibrium_with": ["elemental Ru", "solid Ru₂Sn₃ from the Materials Project"]}}, "bader_charges": {"method": "Bader's partition of r²SCAN's density in our DFT code, on VASP's structures and spins, in units of e. They are usually much smaller than formal charges.", "by_the_cell's_charge": {"0": {"guest": 0.7, "atom_that_it_replaces": 0.77, "nearest_neighbours": [{"element": "Ru", "count": 7, "mean_charge": -0.78, "in_the_perfect_crystal": -0.77}, {"element": "Si", "count": 6, "mean_charge": 0.7, "in_the_perfect_crystal": 0.77}]}}}, "second_code": {"method": "Our DFT code repeated the stable states in r²SCAN as single points on VASP's structures and spins, with its own PAW files and its own energies of the elements. It then searched each for a lower electronic state, with the spin free and the atoms held. The structures, the band edges, any change in a larger supercell and any hydrogen-like estimate are taken from the first calculation, so those aren't checked.", "formation_energy_from_the_elements_in_mid_gap": {"VASP_eV": 2.18, "dft_eV": 2.14, "difference_as_percent": -2.2}, "search_by_charge": {"0": "It found no state more than 0.05 eV lower."}}}, "HSE06": {"method": {"name": "HSE06 supercell at one k-point, with the atoms relaxed from where r²SCAN left them after a search in PBEsol, and corrected for its size, with r²SCAN's changes of energy in a larger supercell of 160 atoms at four k-points", "program": "Our DFT code, after the semilocal runs in VASP 6.6.1, with our own scripts for the search, the relaxations and the size correction", "known_error": "As it's run here, against 18 measured levels of s and p elements on a site (13 in Si or Ge), this method was 0.08 eV off on average, or 9% of the gap (36% at worst), and mostly too high, where guessing mid-gap is 32% off. That passed our mark. For impurities of all sorts it missed our pass mark in Ge, since it lacked over a fifth of the levels and it often mistook the change from one guest to another: 30 levels were 24% of the gap off on average, and mostly too high. The tests of the method as it's run here weren't blind: the calculation, and our rules for which values count, were refined after results on those cases had been seen, though nothing was fitted to them."}, "values": {"host_band_gap_eV": 0.74, "stable_charges": [0, -1], "further_charges_may_be_stable": true, "transition_levels": [{"charges": "0/-1", "above_valence_band_eV": 0.48, "below_conduction_band_eV": 0.26, "doubt": "One of its states may have a widely spread carrier, so it is less sure"}]}}, "DD-RSH-CAM": {"method": {"name": "DD-RSH-CAM supercell at one k-point, with the atoms relaxed from where r²SCAN left them after a search in PBEsol, and corrected for its size, with r²SCAN's changes of energy in a larger supercell of 160 atoms at four k-points", "program": "Our DFT code, after the semilocal runs in VASP 6.6.1, with our own scripts for the search, the relaxations and the size correction", "known_error": "As it's run here, against 16 measured levels of s and p elements on a site (13 in Si or Ge), this method was 0.10 eV off on average, or 10% of the gap (42% at worst), and mostly too high, where guessing mid-gap is 31% off. That passed our mark. It gave no value for 2 more. For impurities of all sorts it missed our pass mark in Ge, since it lacked over a fifth of the levels and it often mistook the change from one guest to another: 30 levels were 23% of the gap off on average, and mostly too high. The tests of the method as it's run here weren't blind: the calculation, and our rules for which values count, were refined after results on those cases had been seen, though nothing was fitted to them."}, "values": {"host_band_gap_eV": 0.47, "stable_charges": [0, -1], "further_charges_may_be_stable": true, "transition_levels": [{"charges": "0/-1", "doubt": "One of its states may have a widely spread carrier, so it is less sure"}]}}}, "formation_energy_from_the_elements_in_mid_gap": {"about": "The guest comes from its element at 0 K, and any atom that it replaces returns to its own, so no compound limits their chemical potentials. The Fermi level is in the middle of HSE06's gap, and each method has its own lowest charge there. The elements have r²SCAN's structures and magnetic orders in each method, but for weak moments and moves worth under 0.05 eV, and any change that r²SCAN found in a larger supercell is added in each. Unless it's noted otherwise, the r²SCAN and rev-vdW-DF2 values are VASP's, shifted by our DFT code's difference from it on single points in r²SCAN. The HSE06 value comes from the same code and supercells as its levels, with no dispersion forces. The rev-vdW-DF2 value comes from single points in VASP on r²SCAN's structures and spins, at each charge within 0.5 eV of the lowest in r²SCAN. HSE06's and rev-vdW-DF2's formation energies haven't been checked against measurements.", "r²SCAN": {"program": "VASP, shifted towards our DFT code", "charge": 0, "energy_eV": 2.14}, "HSE06": {"program": "our DFT code", "charge": 0, "energy_eV": 2.07, "by_charge_with_fermi_level_at_valence_band_top_eV": {"0": 2.07, "−1": 2.55}}, "rev-vdW-DF2": {"program": "VASP, shifted towards our DFT code", "charge": 0, "energy_eV": 2.08}, "agreement": {"on_the_sign": "they agree", "spread_eV": 0.07, "spread_as_percent_of_the_mean_size": 3}}, "explaining_quantities": {"about": "These are for the first supercell, and the charges that came out stable, except those whose energy is only an estimate. Each functional relaxes from the last one's structure, and stops once it's predicted to gain under 8 meV more (16 in r²SCAN, after its first step), so distances may be a few hundredths of an Å off its own minimum, or still the last one's. One k-point can split bonds that should be equal, by as much as 6% for a soft centre in a narrow gap, and so a splitting of that size doesn't show a real distortion. A guest's move off its site may be false too. Orbitals are Kohn–Sham ones at the supercell's one k-point, which misses the band edges, and count from that functional's own valence-band top with no correction for the cell's charge, so they aren't transition levels. The nearest atoms needn't all be bonded.", "host_band_edges_on_r²SCAN's_structure_with_the_mean_potentials_aligned": {"r²SCAN": {"valence_band_top_eV": 0.0, "conduction_band_bottom_eV": 0.29}, "HSE06": {"conduction_band_bottom_eV": 0.43}}, "host_static_permittivity_in_r²SCAN_principal_values": [49.6, 49.6, 49.6], "r²SCAN": {"moments_and_shares": "within VASP's atomic spheres", "nearest_atoms_of_the_replaced_atom_Å": {"Ru": [2.38, 2.41, 2.41, 2.42, 2.69, 2.69, 2.69], "Si": [2.92, 2.92, 2.93, 2.93, 2.93]}, "by_charge": {"0": {"no_atom_moved_in_this_functional": true, "nearest_atoms_Å": {"Ru": [2.52, 2.54, 2.55, 2.55, 2.72, 2.72, 2.72], "Si": [2.94, 2.95, 2.95, 2.96, 2.96]}, "guest_off_its_site_Å": 0.05, "largest_move_of_a_host_atom_Å": 0.18, "the_cell's_moment_μB": 0, "highest_filled_orbital": {"eV": -0.07, "percent_on_the_guest": 0}, "lowest_empty_orbital": {"eV": 0.27, "percent_on_the_guest": 0}}}}, "HSE06": {"moments_and_shares": "Hirshfeld's and Voronoi's, in our DFT code", "nearest_atoms_of_the_replaced_atom_Å": {"Ru": [2.37, 2.4, 2.4, 2.41, 2.7, 2.71, 2.71], "Si": [2.92, 2.92, 2.93, 2.93, 2.93]}, "by_charge": {"0": {"nearest_atoms_Å": {"Ru": [2.5, 2.55, 2.55, 2.55, 2.72, 2.72, 2.72], "Si": [2.93, 2.94, 2.95, 2.97, 2.97]}, "guest_off_its_site_Å": 0.07, "largest_move_of_a_host_atom_Å": 0.2, "the_cell's_moment_μB": 0, "highest_filled_orbital": {"percent_on_the_guest": 1}, "lowest_empty_orbital": {"eV": 0.71, "percent_on_the_guest": 0}}, "-1": {"nearest_atoms_Å": {"Ru": [2.52, 2.55, 2.55, 2.55, 2.74, 2.74, 2.74], "Si": [2.95, 2.95, 2.96, 2.97, 2.97]}, "guest_off_its_site_Å": 0.03, "largest_move_of_a_host_atom_Å": 0.18, "the_cell's_moment_μB": 1, "moment_on_the_guest_μB": 0.0, "highest_filled_orbital": {"eV": 0.1, "percent_on_the_guest": 1}, "lowest_empty_orbital": {"eV": 0.75, "percent_on_the_guest": 0}}, "-2": {"is_settled": false, "nearest_atoms_Å": {"Ru": [2.54, 2.56, 2.56, 2.56, 2.75, 2.75, 2.76], "Si": [2.94, 2.96, 2.96, 2.97, 2.98]}, "guest_off_its_site_Å": 0.01, "largest_move_of_a_host_atom_Å": 0.17, "the_cell's_moment_μB": 0, "highest_filled_orbital": {"eV": 0.21, "percent_on_the_guest": 1}, "lowest_empty_orbital": {"eV": 0.78, "percent_on_the_guest": 0}}}}, "DD-RSH-CAM": {"moments_and_shares": "Hirshfeld's and Voronoi's, in our DFT code", "nearest_atoms_of_the_replaced_atom_Å": {"Ru": [2.38, 2.41, 2.41, 2.41, 2.69, 2.7, 2.7], "Si": [2.92, 2.92, 2.93, 2.93, 2.93]}, "by_charge": {"0": {"nearest_atoms_Å": {"Ru": [2.52, 2.55, 2.56, 2.56, 2.72, 2.72, 2.72], "Si": [2.94, 2.94, 2.95, 2.97, 2.97]}, "guest_off_its_site_Å": 0.06, "largest_move_of_a_host_atom_Å": 0.2, "the_cell's_moment_μB": 0, "highest_filled_orbital": {"eV": -0.11, "percent_on_the_guest": 0}, "lowest_empty_orbital": {"eV": 0.43, "percent_on_the_guest": 1}}, "-1": {"nearest_atoms_Å": {"Ru": [2.54, 2.56, 2.56, 2.57, 2.73, 2.73, 2.74], "Si": [2.95, 2.95, 2.96, 2.96, 2.97]}, "guest_off_its_site_Å": 0.03, "largest_move_of_a_host_atom_Å": 0.19, "the_cell's_moment_μB": 1, "moment_on_the_guest_μB": 0.0, "highest_filled_orbital": {"eV": 0.08, "percent_on_the_guest": 1}, "lowest_empty_orbital": {"eV": 0.47, "percent_on_the_guest": 0}}, "-2": {"is_settled": false, "nearest_atoms_Å": {"Ru": [2.54, 2.56, 2.56, 2.57, 2.73, 2.74, 2.75], "Si": [2.95, 2.96, 2.97, 2.97, 2.97]}, "guest_off_its_site_Å": 0.01, "largest_move_of_a_host_atom_Å": 0.18, "the_cell's_moment_μB": 0, "highest_filled_orbital": {"eV": 0.17, "percent_on_the_guest": 1}, "lowest_empty_orbital": {"eV": 0.49, "percent_on_the_guest": 0}}}}}, "structure": {"host": {"relaxed_in": "r²SCAN", "relaxed_by": "our DFT code", "cell": {"a": 4.705}, "sites": [["Ru", "4a", 0.1206, 0.1206, 0.1206], ["Si", "4a", 0.4124, 0.4124, 0.4124]], "starting_structure": "a calculated one from the Materials Project"}, "defect_in_r²SCAN": {"supercell_vectors_Å": [[0.0, -4.705, -9.41], [-9.41, 0.0, 4.705], [-4.705, 9.41, 0.0]], "the_16_nearest_atoms_from_the_guest_by_charge_Å": {"0": [["Ru", -1.45, -1.45, -1.46], ["Ru", 2.32, 1.03, -0.13], ["Ru", -0.11, 2.32, 1.05], ["Ru", 1.05, -0.14, 2.32], ["Ru", -0.13, -2.52, 1.0], ["Ru", -2.52, 0.99, -0.14], ["Ru", 1.01, -0.15, -2.52], ["Si", -1.54, 0.84, -2.36], ["Si", -2.36, -1.55, 0.83], ["Si", 0.84, -2.37, -1.54], ["Si", 0.89, 2.4, -1.49], ["Si", -1.5, 0.88, 2.4], ["Si", 2.4, -1.51, 0.88], ["Ru", -1.35, -1.35, 3.34], ["Ru", -1.34, 3.35, -1.35], ["Ru", 3.36, -1.36, -1.35]]}}}, "notes": {"on all the methods": ["Charges from +2 to −2 were calculated, in a supercell of 72 atoms whose images lie 10.5 Å apart. There, at one mean-value k-point, away from Γ, VASP relaxed 31 defect structures with PBEsol, and then, with r²SCAN, the best at each charge that the defect held. A relaxation stops, often at its first step in the second functional, once it is predicted to gain under 4 meV more in the first or 8 meV in the second (16 after its first step), and that gain is counted. One that runs out of steps may have up to 50 meV left. The size correction (after Kumagai and Oba) uses a static permittivity of 50. Across a direct gap of only 0.43 eV that permittivity may be too large, and so the correction too small. Of the structures in PBEsol, 12 began from random distortions, at charges of 0, −1 and −2. Where PBEsol left other forms near the best there, the lowest few were relaxed in r²SCAN too. That stage found no clearly lower state that is counted.", "An electron that might trap itself beside it wasn't sought.", "Only the nearest neighbours are listed, so longer bonds may be left out.", "Every value leaves out spin–orbit coupling, which in r²SCAN narrows the host's gap by 0.07 eV (25%).", "The host was relaxed with its symmetry kept. On a coarser k-mesh that both codes took, VASP's gap with the supercell's PAW files differs from our DFT code's in HSE06 by −0.002 eV (−0.3%), and in DD-RSH-CAM by −0.002 eV (−0.4%).", "DD-RSH-CAM's share of exact exchange comes from the electronic permittivity in r²SCAN, and wasn't made self-consistent. Fitted to the screening in the random-phase approximation on r²SCAN's bands, its inverse range is 1.54 Å⁻¹.", "The search can still miss a lower structure. In 91 settled defects of a random sample, twelve further random starting structures at each charge that they held lowered the least energy at some Fermi level by over 0.1 eV in 11, in r²SCAN's first supercell. The median of those falls was 0.4 eV (17% of the gap), and the largest 1.9 eV. Counting unstable charges too, 27 of 424 states fell by over 0.1 eV. This record's values include no such further random structures.", "To scale any error here, 0.1 eV is 13% of this crystal's gap in HSE06. The tests and other runs of ours that the methods' notes cite mostly used earlier builds of the programs."], "on r²SCAN": ["Aligned by the mean electrostatic potential, HSE06's valence-band top lies 0.31 eV below r²SCAN's, and its conduction-band bottom 0.14 eV above r²SCAN's, whose gap is 0.29 eV with the supercell's settings. Unless it is said below, a deep level stays put while those edges move, so its depth changes by that edge's shift.", "With r²SCAN, VASP also relaxed the states that are stable or nearly so in a larger supercell, of 160 atoms whose images lie 14.1 Å apart, and corrected them likewise. That changed their energies by −0.01 eV at 0 and +0.02 eV at −2. In that cell they and the perfect crystal were last relaxed with four k-points in place of one, which by itself changed their energies by up to 0.01 eV, except that a state with a trapped or a widely spread carrier kept one, and takes that change from a state without it. The results include those changes, while the structures are the first cell's. Any other charge takes the change of the nearest one that was repeated. Counting from the valence-band top, the first cell alone gave no level in the gap.", "The defect is neutral at every Fermi level, with no level in the gap. No negative state was found to be stable in the gap (though the crossing (0/−2) lies only 0.02 eV inside the conduction band).", "At a charge of 0, it has 7 Ru at 2.52 to 2.72 Å and 6 Si at 2.94 to 2.97 Å, where Si had 7 Ru at 2.38 to 2.70 Å and 6 Si at 2.92 Å.", "These further numbers aren't settled. A state at a charge of −1 isn't counted, since a carrier is too loosely held for this method to be trusted on its energy. If it is counted, then by r²SCAN's own states, at 0, −1 and −2, (0/−1) lies 0.02 eV below the conduction-band bottom. A carrier in a wide orbital is counted from its band edge there, and moves with it from r²SCAN to HSE06. The energy of so spread an electron depends on the cell. At its one k-point, the perfect crystal's lowest empty level lies 0.01 eV above the conduction-band bottom.", "At a charge of −2, where it isn't stable, the last carriers may be the band's own, which only so small a cell holds near the defect.", "The chemical potentials rest on energies at 0 K in r²SCAN, by our DFT code, of the elements, the host and any competing phases, each relaxed within its symmetry and searched for lower magnetic states in small cells. Those phases were picked from lists of known and predicted crystals by earlier calculations and learned potentials' estimates, so one may have been missed. Unmeasured cells that seem to be only the host with a little of the guest weren't counted."], "on HSE06": ["Our DFT code then relaxed the perfect cell and three of the defect's structures in HSE06, on the same lattice. The perfect cell's atoms moved by up to 0.02 Å, which gained 0.09 eV, and the defect's structures were given the same moves beforehand. The valence-band top and the gap of 0.74 eV are HSE06's by our DFT code for the crystal's own cell, whose atoms were relaxed likewise, but on a k-mesh and with its symmetry kept. That hardly changed the gap.", "A carrier that is widely spread in r²SCAN isn't shown to be localised in the hybrid. In so small a cell such a hole's exchange with itself and the size correction tend to make its level too deep, and it may really be shallow.", "A charge of −2 isn't counted, since its last carriers may belong to the host, and stay near the defect only in so small a cell. But it may be a real state of the defect.", "At each structure's end our DFT code searched for a lower electronic state, with the net spin free. The atoms were held in that search, so it can miss a state that is lower only once they have moved. For the states that count it found none more than 0.03 eV lower.", "With r²SCAN, VASP also relaxed the states that are stable or nearly so in a larger supercell, of 160 atoms whose images lie 14.1 Å apart, and corrected them likewise. That changed their energies by −0.01 eV at 0 and +0.02 eV at −2. In that cell they and the perfect crystal were last relaxed with four k-points in place of one, which by itself changed their energies by up to 0.01 eV, except that a state with a trapped or a widely spread carrier kept one, and takes that change from a state without it. HSE06 wasn't run in that cell, and its energies at those charges are given the same changes. Any other charge takes the change of the nearest one that was repeated.", "As the Fermi level rises through the gap, the defect's charge seems to go from 0 to −1, then −2. (0/−1) lies 0.48 eV above the valence-band top and 0.26 eV below the conduction-band bottom. (−1/−2) isn't settled, and came out 0.64 eV above the valence-band top and 0.10 eV below the conduction-band bottom. No positive state was found to be stable in the gap.", "Counting from the valence-band top, the study from r²SCAN's energies, in the same gap, has no level in the gap.", "At a charge of 0, it has 7 Ru at 2.50 to 2.72 Å and 6 Si at 2.93 to 2.98 Å, where Si had 7 Ru at 2.36 to 2.72 Å and 6 Si at 2.93 Å. At a charge of −1, with one unpaired electron and 65% of the atoms' spin on three Ru, it has 7 Ru at 2.52 to 2.74 Å and 6 Si at 2.96 Å, where Si had 7 Ru at 2.36 to 2.72 Å and 6 Si at 2.93 Å. At a charge of −2, it has 7 Ru at 2.54 to 2.76 Å and 6 Si at 2.94 to 2.98 Å, where Si had 7 Ru at 2.36 to 2.72 Å and 6 Si at 2.93 Å.", "The defect's own relaxation in HSE06 gained 0.01 eV at 0, 0.03 eV at −1 and 0.08 eV at −2.", "The following capture's numbers are only for information, and aren't settled, since a carrier has a wide orbital, which so small a cell confines. At a charge of −1 the defect can capture a hole from the valence-band top, which frees 0.48 eV. The atoms then move, by 1.3 amu^½ Å in mass-weighted distance, and give 0.11 eV to phonons, so the emission peaks at 0.37 eV. By the forces that set off that motion, the phonons' mean energy is 34 meV, and so the Huang–Rhys factor is 3.2. That makes the band 0.14 eV wide at half its height in the cold, and 0.19 eV at 300 K. The two states' parabolas cross 0.31 eV up, which is the classical barrier to capture without light. Any error in HSE06's gap passes into these energies.", "That near the conduction-band bottom, and at so high a charge, (−1/−2) may not lie in the gap at all, given the error of the correction for the cell's size."], "on DD-RSH-CAM": ["Our DFT code then relaxed the perfect cell and three of the defect's structures in DD-RSH-CAM, on the same lattice. The perfect cell's atoms moved by up to 0.01 Å, which gained 0.03 eV, and the defect's structures were given the same moves beforehand. The valence-band top and the gap of 0.47 eV are DD-RSH-CAM's by our DFT code for the crystal's own cell, whose atoms were relaxed likewise, but on a k-mesh and with its symmetry kept. That hardly changed the gap. DD-RSH-CAM's share of exact exchange falls from 100% at short range to 3% at long range, which is the inverse of the crystal's electronic permittivity, and is half way between at 0.3 Å. Where a band edge is made of d levels whose shell isn't full, DD-RSH-CAM's gap can be far too wide: by 1 to 3 eV in the monoxides from MnO to NiO (Liu et al., 2020, J. Phys.: Condens. Matter 32, 015502). In our tests it is 0.7 eV too wide in TiO₂, whose shell is empty, and in LiCoO₂, whose cobalt has no moment, it is 6.5 eV where HSE06 gives 4.2.", "A carrier that is widely spread in r²SCAN isn't shown to be localised in the hybrid. In so small a cell such a hole's exchange with itself and the size correction tend to make its level too deep, and it may really be shallow.", "A charge of −2 isn't counted, since its last carriers may belong to the host, and stay near the defect only in so small a cell. But it may be a real state of the defect.", "At each structure's end our DFT code searched for a lower electronic state, with the net spin free. The atoms were held in that search, so it can miss a state that is lower only once they have moved. For the states that count it found none more than 0.03 eV lower.", "With r²SCAN, VASP also relaxed the states that are stable or nearly so in a larger supercell, of 160 atoms whose images lie 14.1 Å apart, and corrected them likewise. That changed their energies by −0.01 eV at 0 and +0.02 eV at −2. In that cell they and the perfect crystal were last relaxed with four k-points in place of one, which by itself changed their energies by up to 0.01 eV, except that a state with a trapped or a widely spread carrier kept one, and takes that change from a state without it. DD-RSH-CAM wasn't run in that cell, and its energies at those charges are given the same changes. Any other charge takes the change of the nearest one that was repeated.", "As the Fermi level rises through the gap, the defect's charge seems to go from 0 to −1, then −2. (0/−1) lies 0.31 eV above the valence-band top and 0.16 eV below the conduction-band bottom. (−1/−2) isn't settled, and came out 0.44 eV above the valence-band top and 0.03 eV below the conduction-band bottom. No positive state was found to be stable in the gap.", "Counting from the valence-band top, the study from r²SCAN's energies, in HSE06's gap of 0.7 eV, has no level in the gap.", "At a charge of 0, it has 7 Ru at 2.52 to 2.72 Å and 6 Si at 2.94 to 2.98 Å, where Si had 7 Ru at 2.37 to 2.71 Å and 6 Si at 2.92 Å. At a charge of −1, with one unpaired electron and 59% of the atoms' spin on three Ru, it has 7 Ru at 2.54 to 2.74 Å and 6 Si at 2.96 Å, where Si had 7 Ru at 2.37 to 2.71 Å and 6 Si at 2.92 Å. At a charge of −2, it has 7 Ru at 2.54 to 2.75 Å and 6 Si at 2.95 to 2.97 Å, where Si had 7 Ru at 2.37 to 2.71 Å and 6 Si at 2.92 Å.", "The defect's own relaxation in DD-RSH-CAM gained 0.01 eV at 0, 0.02 eV at −1 and 0.04 eV at −2.", "The following capture's numbers are only for information, and aren't settled, since a carrier has a wide orbital, which so small a cell confines. At a charge of −1 the defect can capture a hole from the valence-band top, which frees 0.31 eV. The atoms then move, by 1.0 amu^½ Å in mass-weighted distance, and give 0.08 eV to phonons, so the emission peaks at 0.23 eV. They relax too little within the cell for the phonons' energy to be told from noise, but by a classical estimate the band is 0.15 eV wide at half its height at 300 K. As it came, that energy is 33 meV, for a Huang–Rhys factor of 2.4, which is only for information. The two states' parabolas cross 0.16 eV up, which is the classical barrier to capture without light. Any error in DD-RSH-CAM's gap passes into these energies.", "That near the conduction-band bottom, and at so high a charge, (−1/−2) may not lie in the gap at all, given the error of the correction for the cell's size."]}, "run_times": ["HSE06 single point, with a search for lower states, in our DFT code, 2 runs (72 atoms): 192 to 328 s each on 8 vCPUs (AMD EPYC).", "HSE06 relaxation, with a search for lower states, in our DFT code, 4 runs (72 atoms): 187 to 1,957 s each on 8 vCPUs (AMD EPYC, Intel Xeon).", "HSE06 band edges of the host in our DFT code (8 atoms): 9 s on 16 vCPUs (AMD EPYC).", "HSE06 relaxation of the host's own cell in our DFT code (8 atoms): 15 s on 8 vCPUs (AMD EPYC).", "HSE06 band edges of the host in our DFT code (8 atoms): 16 s on 8 vCPUs (Intel Xeon).", "DD-RSH-CAM single point, with a search for lower states, in our DFT code, 2 runs (72 atoms): 282 to 441 s each on 8 vCPUs (AMD EPYC, Intel Xeon).", "DD-RSH-CAM relaxation, with a search for lower states, in our DFT code, 4 runs (72 atoms): 166 to 2,321 s each on 8 vCPUs (AMD EPYC).", "DD-RSH-CAM band edges of the host in our DFT code (8 atoms): 11 s on 16 vCPUs (AMD EPYC).", "DD-RSH-CAM relaxation of the host's own cell in our DFT code (8 atoms): 20 s on 8 vCPUs (AMD EPYC).", "DD-RSH-CAM band edges of the host in our DFT code (8 atoms): 23 s on 8 vCPUs (AMD EPYC).", "HSE06 single point of a reference in our DFT code, 2 runs (2 atoms): 9 to 31 s each on 8 vCPUs (AMD EPYC, Intel Xeon).", "r²SCAN single point, with a search for lower states, in our DFT code, 2 runs (72 atoms): 299 to 452 s each on 8 vCPUs (Intel Xeon).", "r²SCAN single point of a reference in our DFT code, 2 runs (2 atoms): 3 to 4 s each on 8 vCPUs (AMD EPYC)."]}